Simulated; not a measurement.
{"formula": "Nd12C6I17", "space_group": "C2/c", "property": "electric field gradients and quadrupole couplings", "method": {"name": "r²SCAN+rVV10", "program": "our DFT code", "known_error": "In our tests on 74 crystals, none a known magnet or with a U, 83 quadrupole couplings lay typically 10% from the measured ones, but small ones can be far off, and in four salts with nearly degenerate d orbitals Fe's Mössbauer splittings were mostly 1.6 to 3 times too large."}, "notes": ["The gradients are for atoms at rest. Vzz is the tensor's principal value of largest size. A coupling is the size of eQVzz/h, for the isotope's tabulated quadrupole moment Q (Stone, IAEA, INDC(NDS)-0833, 2021). A site's number counts its element's sites in the structure's order.", "Spin–orbit coupling is left out, which can move the gradients at and beside I. In our tests it moved some heavy elements' by next to nothing, and Bi's in Bi₂Se₃ by over half.", "The gradients are those of the magnetic state, whose order, uneven filling of the orbitals or slight distortion can give a site a gradient or an asymmetry that the structure's symmetry forbids. Where it makes a site's atoms differ, the largest is given. An NQR line leaves out the hyperfine field of that order, which would split it.", "Any hyperfine field from the 4f moments of Nd is left out.", "The remaining notes are on the crystal's structure and ground state.", "Nd is calculated as trivalent, with its 4f electrons held in the core, so their moment and levels are left out. Its PAW file is pslibrary's, regenerated with an added f projector that was set by agreement with VASP.", "Nd is really divalent in salts such as its diiodide, but is held trivalent here. So this crystal may really lie above a mixture that holds Nd²⁺.", "The ground state leaves out spin–orbit coupling, which may narrow or close its gap.", "r²SCAN+rVV10 can choose the wrong magnetic order, or give one to a crystal that really has none."], "caution": "Some of these results are doubtful; see the notes after them.", "values": {"sites": {"Nd1": {"Vzz_1e21_V_per_m2": null}, "Nd2": {"Vzz_1e21_V_per_m2": null}, "Nd3": {"Vzz_1e21_V_per_m2": null}, "Nd4": {"Vzz_1e21_V_per_m2": null}, "Nd5": {"Vzz_1e21_V_per_m2": null}, "Nd6": {"Vzz_1e21_V_per_m2": null}, "C1": {"Vzz_1e21_V_per_m2": -3.21, "asymmetry": 0.09}, "C2": {"Vzz_1e21_V_per_m2": -3.1, "asymmetry": 0.51}, "C3": {"Vzz_1e21_V_per_m2": -2.9, "asymmetry": 0.22}, "I1": {"Vzz_1e21_V_per_m2": -18.1, "asymmetry": 0.61, "Vzz_axis": "at 89° to its shortest bond (to Nd)", "isotope": "127I", "quadrupole_coupling_size_MHz": 301, "highest_NQR_line_MHz": 84.8}, "I2": {"Vzz_1e21_V_per_m2": -15.2, "asymmetry": 0.94, "Vzz_axis": "at 89° to its shortest bond (to Nd)", "isotope": "127I", "quadrupole_coupling_size_MHz": 253, "highest_NQR_line_MHz": 67.5}, "I3": {"Vzz_1e21_V_per_m2": 7.95, "asymmetry": 0.87, "Vzz_axis": "towards a neighbouring Nd", "isotope": "127I", "quadrupole_coupling_size_MHz": 132, "highest_NQR_line_MHz": 35.7}, "I4": {"Vzz_1e21_V_per_m2": 6.82, "asymmetry": 0.16, "Vzz_axis": "at 41° to its shortest bond (to Nd)", "isotope": "127I", "quadrupole_coupling_size_MHz": 114, "highest_NQR_line_MHz": 33.9}, "I5": {"Vzz_1e21_V_per_m2": 7.86, "asymmetry": 0.52, "Vzz_axis": "at 45° to its shortest bond (to Nd)", "isotope": "127I", "quadrupole_coupling_size_MHz": 131, "highest_NQR_line_MHz": 37.4}, "I6": {"Vzz_1e21_V_per_m2": 12.1, "asymmetry": 0.27, "Vzz_axis": "at 77° to its shortest bond (to Nd)", "isotope": "127I", "quadrupole_coupling_size_MHz": 201, "highest_NQR_line_MHz": 59.3}, "I7": {"Vzz_1e21_V_per_m2": -15.9, "asymmetry": 0.64, "Vzz_axis": "at 88° to its shortest bond (to Nd)", "isotope": "127I", "quadrupole_coupling_size_MHz": 264, "highest_NQR_line_MHz": 74.2}, "I8": {"Vzz_1e21_V_per_m2": 5.78, "asymmetry": 0.46, "Vzz_axis": "at 63° to its shortest bond (to Nd)", "isotope": "127I", "quadrupole_coupling_size_MHz": 96.1, "highest_NQR_line_MHz": 27.7}, "I9": {"Vzz_1e21_V_per_m2": -14.5, "asymmetry": 0.68, "Vzz_axis": "along b", "isotope": "127I", "quadrupole_coupling_size_MHz": 242, "highest_NQR_line_MHz": 67.4}}}, "structure": {"cell": {"a": 19.674, "b": 12.458, "c": 19.076, "beta": 90.27}, "sites": [["Nd", "8f", 0.0034, 0.2901, 0.4794], ["Nd", "8f", 0.0422, 0.4921, 0.8715], ["Nd", "8f", 0.0477, 0.0248, 0.3462], ["Nd", "8f", 0.0751, 0.264, 0.211], ["Nd", "8f", 0.1444, 0.5003, 0.5496], ["Nd", "8f", 0.165, 0.2604, 0.383], ["C", "8f", 0.0333, 0.4995, 0.5115], ["C", "8f", 0.0446, 0.2104, 0.3471], ["C", "8f", 0.0443, 0.3223, 0.3499], ["I", "4a", 0, 0, 0], ["I", "8f", 0.0459, 0.2382, 0.8584], ["I", "8f", 0.1037, 0.4732, 0.7083], ["I", "8f", 0.1072, 0.005, 0.195], ["I", "8f", 0.15, 0.2474, 0.057], ["I", "8f", 0.1538, 0.2432, 0.5511], ["I", "8f", 0.1964, 0.0092, 0.3991], ["I", "8f", 0.2039, 0.4897, 0.8975], ["I", "8f", 0.2386, 0.2641, 0.244]], "relaxed_in": "r²SCAN+rVV10", "starting_structure": "a calculated one from the Materials Project"}, "ground_state": {"method": "r²SCAN+rVV10", "program": "our DFT code", "energy_above_hull_meV_per_atom": 0, "magnetic_order_without_4f_moments": "ferromagnetic", "kind_of_order_is_decided_in_this_method": false}, "notes_on_the_results": {"notes": ["In 10²¹ V/m², Vzz comes out as +6.25 (asymmetry 0.87) at Nd1, −15.9 (asymmetry 0.37) at Nd2, −16.1 (asymmetry 0.23) at Nd3, −8.52 (asymmetry 0.55) at Nd4, −17.3 (asymmetry 0.13) at Nd5 and +3.17 (asymmetry 0.50) at Nd6. That isn't given as a value, since the 4f electrons are frozen as a round shell, which leaves out their own gradient.", "By Löwdin's projections, I1's p orbital along the axis of Vzz holds 1.88 electrons, and the two across it 1.73 each on average; I2's p orbital along the axis of Vzz holds 1.89 electrons, and the two across it 1.76 each on average; I7's p orbital along the axis of Vzz holds 1.87 electrons, and the two across it 1.73 each on average. These counts move charge from anions to cations, so they compare only between sites with like neighbours, and to about 0.03 electron. In our tests an imbalance of under 0.2 electron followed the gradient poorly.", "Where the asymmetry is near 1, Vzz's sign and axis say little.", "The remaining notes are on the crystal's structure and ground state.", "The magnetic order is undecided, since a rougher run with opposed spins, which are slight within the atomic spheres, ended near or below parallel spins and wasn't followed up.", "In r²SCAN+rVV10, a gap as narrow as this crystal's is often half the real one, or less."]}, "run_times": {"this_property": ["Our DFT code, r²SCAN+rVV10 single point with electric field gradients (70 atoms, 18 k-points, spin-polarised): 12 min on 16 vCPUs (Intel Xeon).", "Our DFT code, r²SCAN+rVV10 single point (70 atoms, 18 k-points, spin-polarised): 17 min on 16 vCPUs (Intel Xeon).", "Together these used 7.8 vCPU-hours."]}}